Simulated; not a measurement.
{"formula": "FeIrSb6", "space_group": "C2/m", "property": "magnetic ground state among collinear orders", "method": {"name": "r²SCAN+rVV10", "program": "dft", "known_error": "On metals of V to Ni other than oxides and halides in our tests, it told rightly whether a magnet has a net moment or is an antiferromagnet in 82 of 96, made strong magnets' net moments 14% too large on average, and gave moments to 13 of 22 that have no magnetic order. Its competing phases and elements may have used any of our builds. Put on one zero, their energies agreed within 0.13 meV per atom in nine of ten, but about one magnetic run in fifty ended in another state."}, "notes": ["The moments are spins alone, and a site's is that within a sphere whose radius is about 0.4 of its atom's shortest bond.", "The values with spin–orbit coupling rest on a further run, with no atom moved and the spins started along c. All the others leave it out.", "r²SCAN puts the magnetic metals Cr, Fe and Co too low in energy beside many of their compounds, so one that has been made can seem unstable, most of all where that element is among its competing phases.", "Plain r²SCAN's moments in the antiferromagnetic metals that we tested were about right where the measured ones are large, but 1 to 2 μB too high where those are about 2 μB or less. Plain r²SCAN also gives moments, small or large, to many metals that have no magnetic order."], "caution": "Some of these results are doubtful; see the notes after them.", "structure": {"cell": {"a": 13.081, "b": 9.226, "c": 9.222, "beta": 135.16}, "sites": [["Fe", "4e", 0.25, 0.25, 0], ["Ir", "4f", 0.25, 0.25, 0.5], ["Sb", "4i", 0.1511, 0, 0.3131], ["Sb", "4i", 0.1594, 0, 0.999], ["Sb", "8j", 0.0038, 0.3387, 0.6595], ["Sb", "8j", 0.1613, 0.3446, 0.1566]], "relaxed_in": "r²SCAN+rVV10", "starting_structure": "a calculated one from the Alexandria database"}, "values": {"magnetic_order": "antiferromagnetic", "kind_of_order_is_decided_in_this_method": true, "net_moment_μB_per_formula_unit": 0.0, "site_moments_μB": {"Fe": [1.49, -1.49]}, "with_spin_orbit": {"sizes_of_spin_moments_μB": {"Fe": 1.49}}, "without_it_on_the_same_k_points": {"sizes_of_spin_moments_μB": {"Fe": 1.49}}, "list_of_orders": [{"order": "the ground state's order (spins opposed in all of the Fe–Fe pairs at 4.61 Å, none at 6.50 Å and none at 6.53 Å)", "energy_meV_per_magnetic_atom": -22}, {"order": "spins opposed in all of the Fe–Fe pairs at 4.61 Å, all at 6.50 Å and none at 6.53 Å", "energy_meV_per_magnetic_atom": -21}, {"order": "spins opposed in all of the Fe–Fe pairs at 4.61 Å, all at 6.50 Å and all at 6.53 Å", "energy_meV_per_magnetic_atom": -21}, {"order": "spins opposed in all of the Fe–Fe pairs at 4.61 Å, none at 6.50 Å and all at 6.53 Å", "energy_meV_per_magnetic_atom": -18.3}, {"order": "parallel spins", "energy_meV_per_magnetic_atom": 0}]}, "ground_state": {"method": "r²SCAN+rVV10", "program": "dft", "energy_above_hull_meV_per_atom": 26}, "notes_on_the_results": {"notes": ["By their coarse meshes of k-points, the list's energies can be several meV off.", "Spins are opposed in all of the Fe–Fe pairs at 4.61 Å and in none at 6.50 Å. The spins form alternating (010) layers, 4.6 Å apart.", "This is the lowest state found from 15 collinear starts. The list's distances and energies, per Fe, are from rougher runs with fewer k-points, on the structure relaxed from parallel spins. With the two compared states relaxed and with the full k-points, this state lies 21 meV per Fe below parallel spins. The list leaves out further states, from −10.9 up.", "The ground state's bands, in r²SCAN+rVV10, touch or overlap only slightly, and that functional can close a real gap."]}}